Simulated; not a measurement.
{"formula": "TeSe2", "space_group": "C2", "property": "lattice thermal conductivity", "of": {"temperature_K": 300}, "method": {"name": "the phonons' Boltzmann equation with three-phonon, four-phonon and isotope scattering, and wave-like tunnelling between branches, on forces from r²SCAN+rVV10", "program": "The DFT code, phono3py 4.13 and FourPhonon 1.3, with our own scripts for the force constants", "known_error": "In our test of r²SCAN+rVV10 near 300 K on 14 crystals of layers or chains, and none of molecules, it was typically a factor of 1.4 from the measured value, and mostly too high."}, "notes": ["Te and Se are ordered here on sites with like surroundings, over which a real sample may mix them at random. The conductivity is the ordered model's. Scattering by disorder is left out, so the disordered alloy's may be several times lower, above all where it mixes unlike masses.", "The conductivity is a mean over directions, for the perfect lattice as it is at 0 K, whether or not that survives to this temperature.", "The force constants were fitted to the forces in 252 randomly displaced supercells, with Born charges found by perturbation theory with r²SCAN.", "Across weak bonds the value is the least sure: in three layered crystals, other random supercells moved it by 11 to 24%, and the ratio of the best direction to the worst by up to 37%.", "The strongest bonds set the cubic forces' share, which says little of a loosely held atom.", "The carriers' medians are weighted by the heat that each mode carries, and that of the free path needn't be the product of the other two. These medians follow whichever modes still carry the heat, so more scattering can raise them.", "The carriers' speed along a direction is only its part that way, and the figures that name no direction are of the mean.", "Branches are counted from the lowest at each wavevector.", "The phonons' mesh has 5,610 wavevectors, and a listed mode's share of the heat is that of all its equivalent wavevectors together. The modes nearest Γ also stand for the longer waves that the mesh misses, so their shares, and those of the lowest frequencies, depend on the mesh.", "Tunnelling between branches is in the conductivity, and is left out of the shares of the heat and of the medians.", "The grains' walls are taken to scatter every phonon. The values by axis within one grain include tunnelling.", "Wavevectors q are in the reciprocal axes of the conventional cell.", "The values leave out spin–orbit coupling.", "The remaining notes are on the crystal's structure and ground state.", "Without spin–orbit coupling, a narrow gap in r²SCAN+rVV10 of a compound of Sb, Te, Hg or Tl can be too wide as well as too narrow."], "structure": {"cell": {"a": 7.596, "b": 4.258, "c": 5.346, "beta": 91.08}, "sites": [["Te", "2a", 0, 0, 0], ["Se", "4c", 0.1157, 0.6172, 0.6599]], "relaxed_in": "r²SCAN+rVV10", "starting_structure": "a calculated one from the Alexandria database"}, "values": {"conductivity_W_per_m_K": 2.1, "conductivity_by_axis_W_per_m_K": {"a": 1.1, "b": 1.5, "c": 3.7}, "isotopically_pure_conductivity_W_per_m_K": 2.1, "conductivity_in_100_nm_grains_W_per_m_K": 1.6, "conductivity_by_axis_within_one_100_nm_grain_W_per_m_K": {"a": 0.83, "b": 1.3, "c": 2.7}, "frequency_below_which_heat_is_carried_in_100_nm_grains_cm-1": {"50%": 39, "90%": 90}, "percent_of_heat_by_the_lowest_three_branches_in_100_nm_grains": 88, "lattice_thermal_diffusivity_mm2_per_s": 1.5, "isochoric_heat_capacity_MJ_per_m3_K": 1.39, "heat_carriers": {"median_free_path_nm": 18, "median_speed_km_per_s": 1.8, "median_lifetime_ps": 9.8, "percent_of_heat_capacity_that_carries_half_the_heat": 2.4}, "heat_carriers_along_the_best_direction": {"median_speed_km_per_s": 1.6, "median_lifetime_ps": 11, "percent_of_heat_capacity_that_carries_half_the_heat": 1.5}, "heat_carriers_along_the_worst_direction": {"median_speed_km_per_s": 0.93, "median_lifetime_ps": 9.9, "percent_of_heat_capacity_that_carries_half_the_heat": 1.5}, "frequency_below_which_heat_is_carried_cm-1": {"50%": 35, "90%": 65}, "percent_of_heat_by_frequency_cm-1": {"0 to 20": 21, "20 to 40": 40, "40 to 60": 27, "60 to 80": 3, "80 to 100": 2, "100 to 120": 4, "over 120": 3}, "percent_of_heat_by_branch": {"1": 31, "2": 31, "3": 28, "4": 2, "5": 4, "6": 2, "7 to 9": 2}, "modes_that_carry_the_most_heat": [{"branch": 3, "at": "q = (0, 0, 1/15)", "equivalent_wavevectors": 2, "frequency_cm-1": 15, "speed_km_per_s": 3.6, "lifetime_ps": 170, "percent_of_heat": 3.4}, {"branch": 2, "at": "q = (1/11, 0, 0)", "equivalent_wavevectors": 2, "frequency_cm-1": 7, "speed_km_per_s": 2.5, "lifetime_ps": 160, "percent_of_heat": 1.5}, {"branch": 2, "at": "q = (1/11, 1/17, 0)", "equivalent_wavevectors": 4, "frequency_cm-1": 11, "speed_km_per_s": 2.8, "lifetime_ps": 59, "percent_of_heat": 1.2}, {"branch": 3, "at": "q = (1/11, 1/17, 1/15)", "equivalent_wavevectors": 4, "frequency_cm-1": 23, "speed_km_per_s": 3.4, "lifetime_ps": 35, "percent_of_heat": 1.0}, {"branch": 3, "at": "q = (0, 1/17, 1/15)", "equivalent_wavevectors": 4, "frequency_cm-1": 22, "speed_km_per_s": 3.6, "lifetime_ps": 26, "percent_of_heat": 0.9}, {"branch": 3, "at": "q = (1/11, 0, −1/15)", "equivalent_wavevectors": 2, "frequency_cm-1": 19, "speed_km_per_s": 3.4, "lifetime_ps": 56, "percent_of_heat": 0.8}, {"branch": 2, "at": "q = (0, 1/17, 1/15)", "equivalent_wavevectors": 4, "frequency_cm-1": 12, "speed_km_per_s": 2.5, "lifetime_ps": 38, "percent_of_heat": 0.7}, {"branch": 3, "at": "q = (1/11, 0, 0)", "equivalent_wavevectors": 2, "frequency_cm-1": 9, "speed_km_per_s": 3.1, "lifetime_ps": 46, "percent_of_heat": 0.6}], "heat_capacity_weighted_anharmonic_linewidth_percent_of_frequency": 2.2, "cubic_forces_at_classical_thermal_displacements_percent_of_harmonic": 20, "four_phonon_percent_of_heat_carrying_phonons_scattering": 9, "tunnelling_percent_of_conductivity": 2}, "ground_state": {"method": "r²SCAN+rVV10", "program": "dft", "energy_above_hull_meV_per_atom": 0, "magnetic_order": "none"}, "notes_on_the_results": {"notes": ["The conductivity would be 10% higher without four-phonon scattering, and 2% lower in the relaxation-time approximation.", "Our own correction for the longest sound waves, which phono3py's mesh samples poorly, gives 7% of the conductivity.", "By the fitted force constants, the lowest optical mode at Γ is 103 cm⁻¹, moving the atoms mostly along a, with 55% of its kinetic energy on Se and 45% on Te; and the lowest mode of the waves that double the cell, at the zone-boundary point q = (1, 0, 0), is 41 cm⁻¹, moving the atoms mostly along b, with 59% of its kinetic energy on Te and 41% on Se. A mode can be low because its atoms are heavy, so these shares needn't show which atom is held most loosely.", "A separate calculation of its harmonic spectrum, by frozen waves, found no imaginary mode at its own wavevectors.", "The remaining notes are on the crystal's structure and ground state.", "The crystal's relaxation began in space group P1 with 3 atoms in the primitive cell, and ended within 0.03 Å of the higher symmetry of space group C2."]}, "run_times": {"this_property": ["Drawing of randomly displaced supercells: 1 s on 4 vCPUs (Intel Xeon).", "r²SCAN+rVV10 single point, 256 runs: from 5 s (30 atoms, 2×2×2 k-mesh) to 76 s (30 atoms, 36 k-points) on 16 vCPUs, summing to 95 min.", "r²SCAN DFPT permittivity and Born charges with their ground state (3 atoms, 252 k-points, 1,024-point k-mesh for the density and further k-points of its own for the field's response): 31 s on 16 vCPUs (AMD EPYC).", "phono3py and FourPhonon, phonon Boltzmann transport with three-phonon scattering and randomly sampled four-phonon processes, after a fit of force constants to given forces (3 atoms, 5,610 three-phonon q-points): 9.1 min on 16 vCPUs (AMD EPYC).", "Together these used 28 vCPU-hours."]}}